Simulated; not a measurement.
{"formula": "Ti8CuAg3", "space_group": "P4/mmm", "property": "relaxed structure and formation energy", "method": {"name": "r²SCAN", "program": "dft", "known_error": "On alloys and other crystals with few anions or none in our tests, it missed measured formation enthalpies by 0.05 eV per atom and volumes by 1.5% on average. Its competing phases and elements may have used any of our builds. Put on one zero, their energies agreed within 0.13 meV per atom in nine of ten, but about one magnetic run in fifty ended in another state."}, "notes": ["A learned potential took the relaxation's first steps, and DFT finished it. No distortion of lower symmetry was looked for, except any that an order of spins or orbitals brings, so the crystal may be unstable against one.", "The hull is built from a list of measured and predicted phases of these elements, in the same method. Most of those were relaxed by a learned potential and then loosely by DFT, which in a few left the potential's cell as it was.", "In our tests the cohesive energies of 22 transition metals missed by 0.4 eV per atom on average, and a compound carries its elements' errors in proportion.", "The states at the Fermi level are averaged over about 0.1 eV.", "A label such as Ti1 counts that element's sites, in the structure's order.", "The formation energy is relative to ω-Ti (lower in r²SCAN than its usual form), fcc Cu and fcc Ag.", "Our list of phases has no other structure of this formula, so none was compared."], "values": {"formation_energy_eV_per_atom": -0.062, "energy_above_hull_meV_per_atom": 0, "cohesive_energy_eV_per_atom": 4.23, "band_gap_eV": 0.0, "states_at_fermi_level_per_eV_per_atom": 0.55, "unenhanced_sommerfeld_coefficient_mJ_per_K2_per_mol_of_atoms": 1.29, "density_g_per_cm3": 6.42, "volume_Å3_per_atom": 16.6, "magnetic_order": "none", "dimensions_of_bonding": 3, "is_polar": false, "nearest_neighbours_Å": {"Ti–Cu": 2.69, "Ti–Ti": 2.79, "Ti–Ag": 2.91}, "neighbours": {"Ti1, Ti2 and Ti4": "8 Ti at 2.79 to 2.93 Å and 4 Ag at 2.91 Å [cuboctahedron]", "Ti3": "4 Cu at 2.69 Å and 9 Ti (4 at 2.80, 4 at 2.93 and 1 at 3.41 Å)", "Cu": "8 Ti at 2.69 Å and 4 Cu at 2.93 Å [cuboctahedron]", "Ag1 and Ag2": "8 Ti at 2.91 Å and 4 Ag at 2.93 Å [cuboctahedron]"}, "lowest_mixture_of_other_formulas": [{"formula": "Ti2Ag", "space_group": "I4/mmm", "share_of_atoms": 0.5, "formation_energy_eV_per_atom": -0.043, "structure_is_from": "the Materials Project"}, {"formula": "Ti4CuAg", "space_group": "P4/mmm", "share_of_atoms": 0.5, "formation_energy_eV_per_atom": -0.08, "structure_is_from": "the Materials Project"}], "energy_above_that_mixture_meV_per_atom": 0}, "structure": {"cell": {"a": 2.934, "c": 23.151}, "sites": [["Ti", "2g", 0, 0, 0.1547], ["Ti", "2g", 0, 0, 0.3311], ["Ti", "2h", 0.5, 0.5, 0.0737], ["Ti", "2h", 0.5, 0.5, 0.4116], ["Cu", "1a", 0, 0, 0], ["Ag", "1b", 0, 0, 0.5], ["Ag", "2h", 0.5, 0.5, 0.2429]], "relaxed_in": "r²SCAN", "before_relaxation": {"source": "a guess, made by putting other elements into another crystal's structure, and relaxing or resizing it with learned potentials", "space_group": "P4/mmm", "cell": {"a": 2.953, "c": 22.916}, "sites": [["Ti", "2g", 0, 0, 0.1542], ["Ti", "2g", 0, 0, 0.3307], ["Ti", "2h", 0.5, 0.5, 0.0727], ["Ti", "2h", 0.5, 0.5, 0.4115], ["Cu", "1a", 0, 0, 0], ["Ag", "1b", 0, 0, 0.5], ["Ag", "2h", 0.5, 0.5, 0.2428]]}}, "notes_on_the_results": {"notes": ["The relaxed crystal is itself among the listed phases, one built by analogy with a form of Ti₈NiCu₃.", "No lower state came from starting with parallel spins."]}, "run_times": {"relaxation_and_ground_state": ["The learned potential PET-MAD, first guess at the structure, which DFT may not use (12 atoms): 20 s on 4 vCPUs (Intel Xeon).", "r²SCAN single point, 5 runs (12 atoms): from 13 s (162 k-points, light settings) to 25 s (576 k-points) on 4 vCPUs (AMD EPYC), summing to 1.7 min.", "r²SCAN relaxation (12 atoms, 196 k-points, 5 steps): 13 s on 16 vCPUs (AMD EPYC).", "r²SCAN single point with band energies (12 atoms, 242 k-points, bands at 126 k-points): 14 s on 16 vCPUs (AMD EPYC).", "Together these used 15 vCPU-minutes."]}}